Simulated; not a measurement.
{"formula": "LiEu2(CN2)I3", "space_group": "Fd-3m", "property": "band gap", "method": {"name": "HSE06, without phonons or spin–orbit coupling, but for the values that name the coupling", "program": "our DFT code", "known_error": "In our tests on three rock-salt chalcogenides of divalent europium, HSE06's gap was 1 to 1.5 eV narrower than the measured one, and we have no test on its other compounds."}, "notes": ["The least direct gap is taken within one spin.", "With divalent europium this gap depends on the code: VASP's is usually about 0.3 eV narrower than our DFT code's.", "That is with the moments along c, and is only an estimate, since a magnet's band edges may be other states in the two methods.", "The remaining notes are on the crystal's structure and ground state.", "r²SCAN can make the volume of a compound of divalent Eu 5% too small.", "r²SCAN puts europium's filled 4f states too high, so the real gap may be much wider than r²SCAN's.", "r²SCAN can choose the wrong magnetic order, or give one to a crystal that really has none."], "caution": "The crystal's structure or ground state is in some doubt; see the notes after the results.", "structure": {"origin_choice": 2, "cell": {"a": 15.193}, "sites": [["Li", "16c", 0, 0, 0], ["Eu", "32e", 0.283, 0.283, 0.283], ["C", "16d", 0.5, 0.5, 0.5], ["N", "32e", 0.4532, 0.4532, 0.4532], ["I", "48f", 0.3246, 0.125, 0.125]], "relaxed_in": "r²SCAN", "starting_structure": "a measured one from the Crystallography Open Database"}, "values": {"band_gap_eV": 3.26, "gap_type": "indirect, but nearly direct", "valence_top_at": "W", "conduction_bottom_at": "Γ", "least_direct_gap_eV": 3.28, "least_direct_gap_at": "Γ", "band_gap_with_spin_orbit_eV": 2.98}, "ground_state": {"method": "r²SCAN", "program": "our DFT code", "energy_above_hull_meV_per_atom": 0, "band_gap_eV": 1.24, "band_gap_with_spin_orbit_eV": 0.96, "magnetic_order": "ferromagnetic"}, "notes_on_the_results": {"notes": ["Both edges belong to the majority spin.", "The gap with spin–orbit coupling is HSE06's, less the 0.28 eV that the coupling takes from the gap in r²SCAN on this structure.", "The remaining notes are on the crystal's structure and ground state.", "The competing phase LiI in space group P6_3mc has its ions in tetrahedra, and isn't the usual form, which is rock salt.", "The ground state's band edges weren't searched for again with spin–orbit coupling, so its gap with that may be too wide."]}, "run_times": {"this_property": ["Our DFT code, HSE06 single point with band energies (36 atoms, 2×2×2 k-mesh, bands at 1 k-point, spin-polarised): 50 s on 32 vCPUs (AMD EPYC)."]}}